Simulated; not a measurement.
{"formula": "C6H12O12·2H2O", "space_group": "P-1", "property": "spin–orbit splittings at the band edges", "method": {"name": "r²SCAN with spin–orbit coupling", "program": "dft", "known_error": "In our tests on 11 semiconductors with no atom heavier than tellurium, r²SCAN's split-off energies were typically 5% under the measured ones (in Carrier and Wei, arXiv:cond-mat/0403409), while its gaps are usually too narrow, and its spin splittings have had only one test against measurement (Sakano et al., arXiv:1205.3005)."}, "notes": ["The bands, and so the gap, were made self-consistent with spin–orbit coupling, with no atom moved.", "The crystal has an inversion, which with time reversal keeps every level twofold, so no band's spins are split.", "Coordinates of k are in the reciprocal axes of the conventional cell.", "The remaining notes are on the crystal's structure and ground state.", "In a crystal of molecules, the gap in r²SCAN+rVV10 was typically 35 to 45% narrower than by G₀W₀ in our tests."], "values": {"r²SCAN_gap_without_the_coupling_eV": 5.63, "r²SCAN_gap_with_the_coupling_eV": 5.63, "valence_top_at": "zone-boundary point k = (0.5, −0.5, 0)", "conduction_bottom_at": "Γ", "valence_spin_splitting_meV": 0, "valence_spin_splitting_coefficient_α_eV_Å": 0, "conduction_spin_splitting_meV": 0, "conduction_spin_splitting_coefficient_α_eV_Å": 0}, "structure": {"cell": {"a": 6.104, "b": 6.85, "c": 7.21, "alpha": 100.69, "beta": 100.41, "gamma": 114.72}, "sites": [["C", "2i", 0.1275, 0.0903, 0.3487], ["C", "2i", 0.1631, 0.0426, 0.6993], ["C", "2i", 0.2503, 0.2082, 0.5735], ["H", "2i", 0.2292, 0.749, 0.8653], ["H", "2i", 0.1593, 0.7715, 0.5471], ["H", "2i", 0.1828, 0.1971, 0.1188], ["H", "2i", 0.2007, 0.4245, 0.7591], ["H", "2i", 0.1821, 0.7053, 0.0621], ["H", "2i", 0.3976, 1.0132, 0.331], ["H", "2i", 0.4483, 0.2304, 0.938], ["H", "2i", 0.4052, 0.5454, 0.3604], ["O", "2i", 0.1822, 0.3783, 0.6179], ["O", "2i", 0.1903, 0.2608, 0.2549], ["O", "2i", 0.2129, 0.9395, 0.2832], ["O", "2i", 0.2515, 0.6665, 0.9585], ["O", "2i", 0.2599, 0.1661, 0.8965], ["O", "2i", 0.2632, 0.8895, 0.6718], ["O", "2i", 0.4891, 0.7089, 0.3835]], "relaxed_in": "r²SCAN+rVV10", "starting_structure": "a measured one from the Crystallography Open Database"}, "ground_state": {"method": "r²SCAN+rVV10", "program": "dft", "energy_above_hull_meV_per_atom": 124, "magnetic_order": "none"}, "notes_on_the_results": {"notes": ["Without the coupling, neither edge is a threefold level that lies clear of the other bands, so no split-off energy is given."]}, "run_times": {"this_property": ["r²SCAN single point, 2 runs (36 atoms): 4 s (48 k-points) and 10 s (180 k-points) on 16 vCPUs (AMD EPYC).", "r²SCAN single point with band energies, 3 runs (36 atoms, 48 k-points): from 7 s (bands at 29 k-points) to 8 s (bands at 154 k-points) on 16 vCPUs (AMD EPYC), summing to 22 s.", "r²SCAN+SOC single point with band energies (36 atoms, 48 k-points, with a search for the band edges over many further k-points): 8 s on 16 vCPUs (AMD EPYC).", "Together these used 12 vCPU-minutes."]}}